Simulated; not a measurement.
{"formula": "Re6Se7I4", "space_group": "R3c", "property": "point defect", "of": {"defect": "F on I's site", "site": ["I", "18b", 0.0684, 0.3992, 0.9493]}, "method": {"name": "r²SCAN+rVV10 supercell at one k-point, searched from several starting structures in PBEsol, corrected for its size, and set against HSE06's band edges", "program": "VASP 6.6.1, with our DFT code for the band edges and the permittivity, our DFT code for the search for higher spins, and pydefect 0.10.1 for the correction"}, "notes": ["Charges from +2 to −2 were calculated, in a supercell of 68 atoms whose images lie 10.3 Å apart. There, at one mean-value k-point, away from Γ, VASP relaxed 16 defect structures with PBEsol, and then, with r²SCAN+rVV10, the best at each charge that the defect held. A relaxation stops, often at its first step in the second functional, once it is predicted to gain under 4 meV more in the first or 8 meV in the second, and that gain is counted. One that runs out of steps may have up to 50 meV left. The size correction (after Kumagai and Oba) uses a static permittivity of 6.3 to 7.3 by axis. Of two sites it is on the one that is lowest at a charge of 0, by 0.03 eV in PBEsol. Its other charges were started only there, and on another site its levels may differ.", "An electron that might trap itself beside it wasn't sought. Only the nearest neighbours are listed, so longer bonds may be left out. HSE06 often makes so wide a gap too narrow, by a few tenths of an eV or, in the widest, by over 2 eV, so levels may lie further from one edge or both than is given, and one just inside the true gap may be missed. The edges' error also passes into the formation energies of charged states, and of those with a shallow or localised carrier.", "The remaining notes are on the crystal's structure and ground state.", "The gap in r²SCAN+rVV10 is typically 20 to 30% too narrow, by our tests.", "With spin–orbit coupling a gap in r²SCAN+rVV10 is usually too narrow, so it needn't be nearer the real one than the gap without."], "caution": "Some of these results are doubtful; see the notes after them.", "values": {"host_band_gap_eV": 2.49, "stable_charges": null, "transition_levels": [{"charges": "0/-1", "above_valence_band_eV": 2.17, "below_conduction_band_eV": 0.33}], "formation_energy_with_fermi_level_at_valence_band_top_eV": {"0": 0.68, "-1": 2.85}, "formation_energy_with_fermi_level_in_mid_gap_eV": 0.68, "growth_for_these_energies": {"chemical_potentials_from_elements_at_0_K_eV": {"F": -2.94, "I": -0.39}, "in_equilibrium_with": ["elemental Re", "solid Re₃Se₄I from OQMD", "solid Re₃Se₄F from OQMD"]}, "unpaired_electrons": {"0": 0, "-1": 1}, "capture_of_a_carrier": {"charge_before": -1, "captures": "hole", "zero_phonon_line_eV": 2.17, "relaxation_energy_eV": 0.42, "mean_phonon_energy_meV": 8, "huang_rhys_factor": null, "classical_barrier_to_nonradiative_capture_eV": null, "emission_peak_if_radiative_eV": 1.74, "emission_width_at_300_K_eV": 0.35}}, "structure": {"cell": {"a": 10.274, "c": 31.978}, "sites": [["Re", "18b", 0.0175, 0.1544, 0], ["Re", "18b", 0.1561, 0.018, 0.5668], ["Se", "6a", 0, 0, 0.4367], ["Se", "18b", 0.0352, 0.3001, 0.0648], ["Se", "18b", 0.0686, 0.3686, 0.169], ["I", "6a", 0, 0, 0.1397], ["I", "18b", 0.0684, 0.3992, 0.9493]], "relaxed_in": "r²SCAN+rVV10", "starting_structure": "a guess, made by putting other elements into another crystal's structure, and relaxing or resizing it with learned potentials"}, "ground_state": {"method": "r²SCAN+rVV10", "program": "our DFT code", "energy_above_hull_meV_per_atom": 0, "magnetic_order": "none"}, "notes_on_the_results": {"notes": ["Aligned by the mean electrostatic potential, HSE06's valence-band top lies 0.29 eV below r²SCAN+rVV10's, and its conduction-band bottom 0.29 eV above r²SCAN+rVV10's, whose gap is 1.91 eV with the supercell's settings. These values leave out spin–orbit coupling, which narrows the ground state's gap by 0.29 eV. Unless it is said below, a deep level stays put while those edges move, so its depth changes by that edge's shift.", "At a charge of 0, it has 2 Re at 2.18 to 2.23 Å, where I had 2 Re at 2.81 Å, and lies 0.9 Å off the site. At a charge of −1, with one unpaired electron and 74% of the atoms' spin on one Re, it has 1 Re at 1.98 Å, where I had 2 Re at 2.81 Å (of which 1 Re is now 3.15 Å away), and lies 0.9 Å off the site.", "By these energies the crystal can't form from I₂ at 1000 K and 1 bar (−1.06 eV for I), so the growth that needs the least of that gas is taken, whether or not it is the best.", "Where a closed shell's last filled and first empty orbitals lay close in energy and were at least partly localised, our DFT code relaxed it in r²SCAN+rVV10 both without spin and as a triplet. For the charge of −2, where they lay 0.04 eV apart, the triplet puts an electron into the conduction band, and so isn't counted as a state of the defect; its total energy is 0.28 eV lower than the closed shell's. With the true, wider gap the defect might hold such a triplet, so the spin at −2 is unsure in r²SCAN+rVV10. No state with opposed spins and no net moment was sought.", "For the charge of −2 the higher spin is passed over only for how its spread carriers are counted. With the true, wider gap the defect might hold them otherwise than in r²SCAN+rVV10, and that spin might then be the lower. So the energy at a charge of −2 turns on that, and isn't settled. That leaves the list of stable charges unsettled.", "At a charge of −1 the defect can capture a hole from the valence-band top, which frees 2.17 eV. The atoms then move, by 18.2 amu^½ Å in mass-weighted distance, and give 0.42 eV to phonons, so the emission peaks at 1.74 eV. By the forces that set off that motion, the phonons' mean energy is 8 meV. That makes the band 0.14 eV wide at half its height in the cold, and 0.35 eV at 300 K. The classical barrier to capture and the Huang–Rhys factor are too sensitive to the small forces that were left on the initial structure to be given. Any error in HSE06's gap passes into these energies. Stiff modes rule the phonons' mean energy, so a Huang–Rhys factor made from it would be a lower bound. In our tests in GaN, this method's emission peaks were 0.15 to 0.9 eV too low.", "This method gives each carrier all of its band edge's move from r²SCAN to HSE06, or none of it, though a carrier may really take a part. Carriers in a wide orbital are given all of it, which raises the calculated state by 0.6 eV at a charge of −2, and may be too much. So the energy at a charge of −2 turns on that, and isn't settled.", "These numbers aren't settled, and are only for information. The charges that came out stable are 0 and −1. With the Fermi level at the valence-band top, the formation energy came out at 5.91 eV at a charge of −2.", "The remaining notes are on the crystal's structure and ground state.", "The ground state's band edges weren't searched for again with spin–orbit coupling, so its gap with that may be too wide."], "on_the_method": {"known_error": "This sort of defect wasn't checked systematically, but donors' levels deeper than 0.1 eV were 0.4 eV from measured ones on average, and anion vacancies' 0.6 eV; formation energies were 0.5 eV off for Schottky and Frenkel pairs, nearly all in halides, and a like calculation of neutral oxygen vacancies was 0.8 eV off."}}, "run_times": {"this_property": ["Our DFT code, r²SCAN single point (34 atoms, 16 k-points): 32 s on 4 vCPUs (Intel Xeon).", "Our DFT code, r²SCAN single point (34 atoms, 50 k-points): 42 s on 16 vCPUs (Intel Xeon).", "Our DFT code, r²SCAN single point with band energies, 3 runs (34 atoms): from 26 s (16 k-points, bands at 19 k-points) to 31 s (16 k-points, bands at 14 k-points) on 16 vCPUs, summing to 84 s.", "Our DFT code, HSE06 single point with band energies (34 atoms, 2×2×2 k-mesh, bands at 1 k-point): 7.7 min on 32 vCPUs (Intel Xeon).", "Our DFT code, r²SCAN DFPT Γ-point phonons, permittivity and Born charges with their ground state (34 atoms, 16 k-points, further k-points of its own for the field's response): 8.0 min on 16 vCPUs (Intel Xeon).", "pydefect, finite-size charge corrections, 16 runs: 2 to 5 s each on 4 vCPUs, summing to 59 s.", "Our DFT code, r²SCAN+rVV10 relaxation of a supercell's atoms, to compare its spins (68 atoms, 1 k-point, 3 steps): 9.1 min on 4 vCPUs (Intel Xeon).", "Our DFT code, r²SCAN+rVV10 relaxation of a supercell's atoms, to compare its spins (68 atoms, 1 k-point, spin-polarised, 4 steps): 4.0 min on 16 vCPUs (Intel Xeon).", "Its runs, timed or not, include those on the perfect crystal, and any on an element, but not those behind its hull of competing phases."]}}